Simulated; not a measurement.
{"formula": "LaThNi2", "space_group": "P2_1/m", "property": "relaxed structure and formation energy", "method": {"name": "r²SCAN", "program": "our DFT code", "known_error": "On alloys and other crystals with few anions or none in our tests, it missed measured formation enthalpies by 0.05 eV per atom and volumes by 1.5% on average. Its competing phases and elements may have used any of our builds. Put on one zero, their energies agreed within 0.13 meV per atom in nine of ten, but about one magnetic run in fifty ended in another state."}, "notes": ["A learned potential took the relaxation's first steps, and DFT finished it. No distortion of lower symmetry was looked for, except any that an order of spins or orbitals brings, so the crystal may be unstable against one.", "The values with spin–orbit coupling rest on a further run, with no atom moved. All the others leave it out. In our tests on ThN and ThTe, the coupling raised the formation energy by 0.01 eV per atom in our DFT code, but by 0.06 and 0.03 in VASP.", "The hull is built from a list of measured and predicted phases of these elements, in the same method. Most of those were relaxed by a learned potential and then loosely by DFT, which in a few left the potential's cell as it was.", "In our tests the cohesive energies of 22 transition metals missed by 0.4 eV per atom on average, and a compound carries its elements' errors in proportion.", "In our tests the cohesive energies of Th to Cm missed by up to 1 eV per atom.", "The states at the Fermi level are averaged over about 0.1 eV.", "A label such as Ni1 counts that element's sites, in the structure's order.", "Thorium has no stable isotope, so this crystal is radioactive."], "values": {"formation_energy_eV_per_atom": -0.347, "energy_above_hull_meV_per_atom": 0, "cohesive_energy_eV_per_atom": 5.14, "band_gap_eV": 0.0, "states_at_fermi_level_per_eV_per_atom": 0.75, "unenhanced_sommerfeld_coefficient_mJ_per_K2_per_mol_of_atoms": 1.78, "density_g_per_cm3": 9.13, "volume_Å3_per_atom": 22.2, "magnetic_order": "none", "formation_energy_with_spin_orbit_eV_per_atom": -0.364, "band_gap_with_spin_orbit_eV": 0.0, "states_at_fermi_level_with_spin_orbit_per_eV_per_atom": 0.76, "dimensions_of_bonding": 3, "is_polar": false, "nearest_neighbours_Å": {"Th–Ni": 2.79, "Ni–Ni": 2.8, "La–Ni": 2.99}, "neighbours": {"La": "7 Ni at 2.99 to 3.26 Å, 4 La (2 at 3.61 and 2 at 3.86 Å) and 4 Th (1 at 3.72, 1 at 3.74 and 2 at 3.88 Å)", "Th": "7 Ni at 2.79 to 3.07 Å, 4 Th (2 at 3.66 and 2 at 3.81 Å) and 4 La (1 at 3.72, 1 at 3.74 and 2 at 3.88 Å)", "Ni1": "2 Ni at 2.80 Å, 3 Th (2 at 2.81 and 1 at 2.87 Å) and 4 La (1 at 3.02, 2 at 3.06 and 1 at 3.26 Å)", "Ni2": "4 Th (2 at 2.79, 1 at 2.95 and 1 at 3.07 Å), 2 Ni at 2.80 Å and 3 La (2 at 2.99 and 1 at 3.20 Å)"}, "lowest_mixture_of_other_formulas": [{"formula": "Th3Ni4", "space_group": "Immm", "share_of_atoms": 0.583, "formation_energy_eV_per_atom": -0.409, "structure_is_from": "our own calculations"}, {"formula": "LaNi", "space_group": "Cmcm", "share_of_atoms": 0.208, "formation_energy_eV_per_atom": -0.264, "structure_is_from": "the Materials Project"}, {"formula": "La7Ni3", "space_group": "P6_3mc", "share_of_atoms": 0.208, "formation_energy_eV_per_atom": -0.2, "structure_is_from": "the Materials Project"}], "energy_above_that_mixture_meV_per_atom": -11}, "structure": {"cell": {"a": 5.79, "b": 4.313, "c": 7.461, "beta": 107.65}, "sites": [["La", "2e", 0.2376, 0.25, 0.433], ["Th", "2e", 0.2325, 0.25, 0.9334], ["Ni", "2e", 0.6482, 0.25, 0.2624], ["Ni", "2e", 0.6757, 0.25, 0.8169]], "relaxed_in": "r²SCAN", "before_relaxation": {"source": "a guess, made by putting other elements into another crystal's structure, and relaxing or resizing it with learned potentials", "space_group": "P2_1/m", "cell": {"a": 5.668, "b": 4.422, "c": 7.496, "beta": 108.5}, "sites": [["La", "2e", 0.2427, 0.25, 0.4358], ["Th", "2e", 0.223, 0.25, 0.928], ["Ni", "2e", 0.6519, 0.25, 0.2576], ["Ni", "2e", 0.6691, 0.25, 0.8231]]}}, "notes_on_the_results": {"notes": ["The formation energy is relative to double hcp La, fcc Th and ferromagnetic fcc Ni.", "Another structure of this formula, one from our own calculations in space group Pmmn, lies 4 meV per atom below the crystal, which counts as a tie, and has nearly the same volume.", "The relaxed crystal is itself among the listed phases, one built by analogy with a form of LaThPd₂.", "No lower state came from starting with parallel or opposed spins."]}, "run_times": {"relaxation_and_ground_state": ["The learned potential PET-OMat, first guess at the structure, which DFT may not use (8 atoms): 9 s on 4 vCPUs (Intel Xeon).", "Our DFT code, r²SCAN single point, 10 runs (8 atoms): from 14 s (200 k-points, light settings) to 72 s (200 k-points, spin-polarised, light settings) on 4 vCPUs (Intel Xeon), summing to 6.8 min.", "Our DFT code, r²SCAN single point (8 atoms, 490 k-points): 18 s on 16 vCPUs (Intel Xeon).", "Our DFT code, r²SCAN relaxation, 2 runs (8 atoms): 26 s (240 k-points, 6 steps) and 58 s (490 k-points, 5 steps) on 16 vCPUs (Intel Xeon).", "Our DFT code, r²SCAN single point with band energies (8 atoms, 240 k-points, bands at 358 k-points): 23 s on 16 vCPUs (Intel Xeon).", "Our DFT code, r²SCAN single point with density of states (8 atoms, 120 k-points, 960-point k-mesh for the density of states): 10 s on 16 vCPUs (Intel Xeon).", "Our DFT code, r²SCAN+SOC single point with density of states (8 atoms, 120 k-points, 960-point k-mesh for the density of states): 57 s on 16 vCPUs (Intel Xeon).", "Together these used 79 vCPU-minutes."]}}